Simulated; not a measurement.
{"formula": "Mg1.238Mn0.762Si", "space_group": "Fm-3m", "property": "random alloy", "of": {"alloy": "(Mg1-xMnx)2Si", "x": 0.381}, "method": {"name": "r²SCAN on a special quasirandom cell of 63 atoms, at 0 K and without the entropy of mixing; the gap is HSE06's without spin–orbit coupling, from that cell's highest filled level to its lowest empty one", "program": "The DFT code, and icet 4.0 for the arrangement", "known_error": "We have no test on such magnets, and in our tests on 44 magnetic insulators of 3d metals HSE06 missed the measured gap by 0.7 eV on average."}, "notes": ["The gap is that of one small arrangement, whose outermost levels may lie on a few atoms, so it can differ in a larger cell.", "HSE06 can hold up the moments of an open d shell, and open a false gap in a compound that is really a metal, or make a real gap far too wide.", "r²SCAN can choose the wrong magnetic order for an end member, or give one to a crystal that really has none.", "The distances are means over each shared site's 4 nearest atoms.", "The formation energy is relative to hcp Mg, antiferromagnetic δ-Mn (lower in r²SCAN than its usual form) and diamond Si."], "values": {"band_gap_eV": 0.56, "mixing_energy_meV_per_atom": 47.8, "interaction_parameter_eV_per_shared_site": 0.304, "formation_energy_eV_per_atom": -0.129, "net_spin_moment_μB_per_atom": 0.0, "mean_sizes_of_spin_moments_in_atomic_spheres_μB": {"Mn": 4.0}, "density_g_per_cm3": 2.83, "volume_Å3_per_atom": 19.55, "volume_above_vegards_law_percent": 1.1, "mean_nearest_neighbour_distances_Å": {"Mg–Si": 2.7, "Mn–Si": 2.62}}, "structure": {"cell": {"a": 6.167}, "sites": [[{"Mg": 0.619, "Mn": 0.381}, "8c", 0.25, 0.25, 0.25], ["Si", "4a", 0, 0, 0]], "relaxed_in": "r²SCAN", "starting_structure": "one between the relaxed Mg2Si and Mn2Si, both begun in the structure of Mg2Si, which is a measured one from the Crystallography Open Database"}, "ground_state": {"method": "r²SCAN", "program": "dft", "energy_above_hull_meV_per_atom": 135}, "notes_on_the_results": {"notes": ["Among measured and predicted phases the hull is of Mg2Si (Fm-3m), Mn5Si3 (P6_3/mcm) and Mg, and lies 87 meV per atom below the end members in this structure, from which the mixing energy is taken.", "The cell's spins were started in the antiferromagnetic order that was found for Mn2Si. No other start was tried, so a lower state may exist, and a real alloy's spins may be disordered. The mixing energy is taken from each end member's own lowest state, which for Mg2Si has no moments.", "The search for the arrangement kept half of the Mn atoms on the sites of each direction of spin, as a random alloy has them on average.", "The structure is the supercell's average, in Mg2Si's symmetry, and the atoms lie up to 0.15 Å from its sites. A learned potential took the relaxation's first steps, and DFT finished it."]}, "run_times": {"this_property": ["r²SCAN single point, 2 runs (3 atoms): 4 s (5×5×5 k-mesh, spin-polarised) and 4 s (9×9×9 k-mesh) on 4 vCPUs (Intel Xeon).", "r²SCAN single point (63 atoms, 80 k-points, spin-polarised): 4.0 min on 16 vCPUs (Intel Xeon).", "r²SCAN relaxation (3 atoms, 7×7×7 k-mesh, 4 steps): 5 s on 4 vCPUs (Intel Xeon).", "r²SCAN relaxation (63 atoms, 48 k-points, spin-polarised, 5 steps): 6.5 min on 16 vCPUs (Intel Xeon).", "r²SCAN single point with band energies, 4 runs (3 atoms, 7×7×7 k-mesh): from 2 s (bands at 8 k-points) to 6 s (bands at 17 k-points) on 4 vCPUs (Intel Xeon), summing to 16 s.", "r²SCAN single point with band energies, 3 runs (63 atoms, 80 k-points, spin-polarised): from 14 min (bands at 107 k-points) to 42 min (bands at 30 k-points) on 16 vCPUs (Intel Xeon), summing to 74 min.", "The learned potential PET-OMat, first guess at the structure, which DFT may not use (3 atoms): 11 s on 4 vCPUs (AMD EPYC).", "r²SCAN single point, 24 runs: from 3 s (3 atoms, 9×9×9 k-mesh, light settings) to 11 s (12 atoms, 256 k-points, spin-polarised, light settings) on 4 vCPUs (Intel Xeon), summing to 2.2 min.", "r²SCAN relaxation, 6 runs (spin-polarised): from 5 s (3 atoms, 7×7×7 k-mesh, 4 steps) to 11 s (3 atoms, 1,024 k-points, 6 steps) on 4 vCPUs (Intel Xeon), summing to 44 s.", "r²SCAN relaxation, 4 runs (spin-polarised): from 5 s (3 atoms, 17×17×17 k-mesh, 5 steps) to 8 s (6 atoms, 500 k-points, 12 steps) on 16 vCPUs, summing to 25 s.", "r²SCAN single point with band energies, 3 runs (3 atoms, 16×16×16 k-mesh, spin-polarised): from 11 s (bands at 25 k-points) to 14 s (bands at 145 k-points) on 4 vCPUs (Intel Xeon), summing to 38 s.", "The learned potential PET-OMat, relaxations of the shaken end members, with the choice of their supercell (63 atoms): 28 s on 4 vCPUs (Intel Xeon).", "icet and the learned potential PET-OMat, search for a special quasirandom structure, and its relaxation to start DFT from, 2 runs (63 atoms): 38 to 53 s each on 4 vCPUs.", "HSE06 single point with band energies (63 atoms, 8 k-points, bands at 3 k-points, spin-polarised): 16 min on 32 vCPUs (Intel Xeon).", "HSE06 single point (63 atoms, 8 k-points, spin-polarised): 46 min on 32 vCPUs (Intel Xeon).", "Together these used 56 vCPU-hours.", "Its runs, timed or not, include those on its pure end members."]}}